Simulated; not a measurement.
{"formula": "BaVO2(PO4)", "space_group": "P2_1/c", "property": "elastic stiffness", "method": {"name": "r²SCAN, from the stresses under strains of about 1% with the atoms relaxed, at 0 K", "program": "dft", "known_error": "In our tests of r²SCAN on semiconductors and insulators without moments, the bulk modulus was typically 6% from the measured one (167 crystals), and the shear modulus 4%, mostly too high (57)."}, "notes": ["The constants are the independent ones, in Voigt's notation, with x along a and y in the plane of a and b.", "The first three moduli are a polycrystal's, as Hill's means of Reuss's and Voigt's bounds, and they give the sound speeds and the Debye temperature. The hydrostatic bulk modulus is a single crystal's, in the limit of zero pressure. The minimum conductivity is Cahill's estimate of what vibrations alone would carry in the same solid fully disordered, at high temperature, and isn't the crystal's.", "An elastically stable crystal can still have unstable vibrations.", "The remaining notes are on the crystal's structure and ground state.", "In our tests on thirteen oxides of pentavalent V, the gap in r²SCAN was from 13% narrower than the measured one to 30% wider, and more often wider."], "structure": {"cell": {"a": 5.704, "b": 10.027, "c": 8.69, "beta": 91.11}, "sites": [["Ba", "4e", 0.1497, 0.1903, 0.0865], ["V", "4e", 0.3442, 0.5875, 0.0849], ["P", "4e", 0.3474, 0.6163, 0.7201], ["O", "4e", 0.0975, 0.6296, 0.1601], ["O", "4e", 0.1289, 0.5859, 0.6255], ["O", "4e", 0.2845, 0.6689, 0.884], ["O", "4e", 0.311, 0.0675, 0.516], ["O", "4e", 0.4862, 0.0181, 0.2339], ["O", "4e", 0.4936, 0.2238, 0.8515]], "relaxed_in": "r²SCAN", "starting_structure": "a measured one from the Crystallography Open Database"}, "values": {"bulk_modulus_GPa": 72.9, "shear_modulus_GPa": 33.6, "young_modulus_GPa": 87.4, "poisson_ratio": 0.3, "elastically_stable": true, "elastic_constants_GPa": {"C11": 77.4, "C12": 49.1, "C13": 58.0, "C22": 160, "C23": 54.8, "C33": 134, "C44": 42.0, "C55": 37.9, "C66": 29.5, "C15": 8.3, "C25": -0.7, "C35": 3.3, "C46": 6.4}, "density_g_per_cm3": 4.21, "hydrostatic_bulk_modulus_GPa": 68.5, "bulk_modulus_bounds_GPa": [68.5, 77.2], "shear_modulus_bounds_GPa": [31.3, 35.8], "universal_anisotropy_index": 0.84, "bulk_over_shear_modulus": 2.17, "young_moduli_along_x_y_z_GPa": [46.2, 125, 87.7], "linear_compressibilities_along_x_y_z_per_TPa": [9.97, 2.42, 2.22], "longitudinal_sound_speed_km_per_s": 5.28, "transverse_sound_speed_km_per_s": 2.82, "mean_sound_speed_km_per_s": 3.15, "debye_temperature_K": 391, "minimum_lattice_thermal_conductivity_W_per_m_K": 1.1}, "ground_state": {"method": "r²SCAN", "program": "dft", "energy_above_hull_meV_per_atom": 0, "magnetic_order": "none"}, "run_times": {"this_property": ["r²SCAN relaxation in a fixed cell for the elastic constants, 9 runs (36 atoms, 45 k-points): from 23 s (4 steps) to 57 s (7 steps) on 16 vCPUs, summing to 6.3 min."]}}